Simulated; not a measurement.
{"formula": "HfRh2Si2", "space_group": "I4/mmm", "property": "optical response and colour of a metal", "method": {"name": "r²SCAN", "program": "dft", "known_error": "In our tests on 21 metals, its reflectance near 633 nm missed the measured one by 4 percentage points in the median, but by 19 to 28 in copper, TiN and AuAl₂, and in an earlier test by 38 in VN."}, "notes": ["The spectrum is that of independent particles, without local fields or spin–orbit coupling. The free electrons' damping isn't calculated, but taken as 0.1 eV. The transitions between bands are smeared by 0.1 eV, and their lifetimes, which would smooth peaks and dips, are left out.", "A reflectance is a flat surface's at normal incidence, and the colour is that of its mirror reflection in daylight. They and ε are means over polarisations. The film is free-standing and has that mean ε, and the sunlight is AM1.5G. The sphere is far smaller than the wavelength, and a value for a range is a mean over photon energy.", "The lowest plasmon is taken as the first energy at which ε₁ rises through zero with an ε₂ under 2, or under 5 if that zero is sharp. The strongest peak of energy loss can lie far higher. Over 8 eV ε₁ often grazes zero, so the plasmon can be many eV wide, and another zero could have counted. Its energy hasn't been tested against measurement."], "values": {"unscreened_plasma_energy_of_free_electrons_eV": 5.35, "least_unscreened_plasma_energy_over_polarisations_eV": 4.46, "polarisation_of_plasmon_and_onset": "along c", "lowest_plasmon_eV": 18.18, "interband_onset_eV": null, "reflectance_percent": {"450 nm": 44, "550 nm": 53, "633 nm": 59, "650 nm": 60}, "permittivity_at_633_nm": {"ε1": -2.3, "ε2": 18}, "interband_ε2": {"0.5 eV": 29, "0.75 eV": 28, "1 eV": 25, "1.25 eV": 22, "1.5 eV": 22, "2 eV": 17, "3 eV": 11, "5 eV": 8.1}, "plasmonic_quality_−ε1/ε2_at_633_nm": 0.13, "colour_CIELAB": {"L*": 78, "a*": 0, "b*": 9, "C*": 9}, "sunlight_absorbed_by_an_opaque_piece_percent": 42, "daylight_through_a_10_nm_film_percent": 27, "width_of_hyperbolic_range_eV": 0.0, "absorption_of_a_small_sphere_in_water_um2_per_um3": {"400 to 700 nm": 19, "700 to 1350 nm": 4.7}, "mean_interband_ε2_from_800_to_2500_nm": 25}, "structure": {"cell": {"a": 3.907, "c": 9.85}, "sites": [["Hf", "2a", 0, 0, 0], ["Rh", "4d", 0, 0.5, 0.25], ["Si", "4e", 0, 0, 0.384]], "relaxed_in": "r²SCAN", "starting_structure": "a calculated one from the Open Quantum Materials Database"}, "ground_state": {"method": "r²SCAN", "program": "dft", "energy_above_hull_meV_per_atom": 40, "magnetic_order": "none"}, "notes_on_the_results": {"notes": ["The free electrons' plasma energy is 5.35 eV (4.5 across c and 6.8 along c). The plasmon is given for light polarised along c, where the crystal conducts best. That polarisation's ε₁ first rises through zero at 2.64 eV, but with an ε₂ of 6.7 that is too damped to count as a plasmon. The lowest zero that is sharp, or has little loss, is the plasmon at 18.18 eV.", "Up to 8 eV, the mean ε₂ of the transitions between bands has a local peak of 9.8 at 5.4 eV. For light polarised along c, the ε₂ of the transitions between bands is already over 1 at 0.3 eV, the lowest energy that is looked at, so no onset is given. A clear window, in which it stays under 1 just above the plasmon, is looked for only where the plasmon lies under 5 eV.", "At 633 nm, by axis, ε is 1.2 + 22i across c and −9.1 + 9.0i along c. Depending on the polarisation, it reflects 54% across c and 67% along c, a contrast of 13 points.", "The absorption of a small sphere of it in water has no strong, clear peak between 0.5 and 5 eV, but rises to 40 μm² per μm³ by 5 eV. The sphere's plasmon needs ε₁ near −3.5 and a small ε₂.", "From 0.88 eV to 2.27 eV, ε₁ is negative for one polarisation and positive for another, and that is the widest of several such stretches. But to count as hyperbolic it has to be larger in size than ε₂ in both, and no such range is 0.05 eV wide. Within that stretch it comes nearest at 1.48 eV, where ε is 8.8 + 24i across c and −19 + 19i along c."]}, "run_times": {"this_property": ["r²SCAN single point with independent-particle optics (5 atoms, 864 k-points, 74 bands, k·p interpolation between the k-points): 40 s on 4 vCPUs (AMD EPYC)."]}}